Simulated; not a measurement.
{"formula": "PtHg2", "space_group": "P4/mmm", "property": "sound speeds, the Debye temperature, and rough estimates of the thermal conductivity", "method": {"name": "Christoffel's equation for sound, starting from the crystal as relaxed in revTPSS", "program": "VASP 6.6.1", "run_in": "revTPSS", "by_quantity": ["Debye temperature, longitudinal speed of sound, transverse speed of sound: revTPSS, from the elastic constants"], "in_general": "The elastic constants, from strained cells in the ground state's own method, give the speeds and the Debye temperature. Cahill's model gives the conductivity of a glass, and Slack's formula a rough one for the crystal, with no scattering calculated and the anharmonicity guessed from Poisson's ratio. In our test on 51 measured crystals, with r²SCAN's elastic constants, Slack's was typically off by a factor of 2.6, either way. The ground state's own program gives the stresses. Our own scripts fit the elastic constants to them, and apply the published formulas."}, "values": {"longitudinal_sound_speed_of_a_polycrystal_in_km/s": 3.17, "shear_sound_speed_of_a_polycrystal_in_km/s": 1.47, "Debye_mean_of_the_sound_speeds_in_km/s": 1.61, "highest_sound_speed_in_any_direction_in_km/s": 3.86, "lowest_sound_speed_in_any_direction_in_km/s": 0.76, "acoustic_impedance_of_a_polycrystal_in_MRayl": 47.9, "Debye_temperature_from_the_elastic_constants_in_K": 172, "least_lattice_thermal_conductivity_at_300_K_by_Cahill's_model_in_W/(m_K)": 0.42, "lattice_thermal_conductivity_at_300_K_by_Slack's_formula_in_W/(m_K)": null}, "structure": {"cell": {"a": 4.727, "c": 2.93}, "sites": [["Pt", "1a", 0, 0, 0], ["Hg", "2e", 0, 0.5, 0.5]], "relaxed_in": "revTPSS", "starting_structure": "a measured one from the Crystallography Open Database"}, "notes_on_the_results": {"notes": ["Sound, from the elastic constants by VASP's revTPSS: in a polycrystal 3.17 km/s lengthwise and 1.47 in shear, from a bulk modulus of 108 GPa, a shear modulus of 32.6 GPa and a density of 15.12 g/cm³. Its acoustic impedance is 47.9 MRayl.", "The three waves' speeds in km/s are 3.38, 1.59 and 0.76 along a; 3.86, 1.59 and 1.59 along c. Over all directions they range from 0.76 to 3.86.", "Debye temperature: 172 K, from a mean speed of 1.61 km/s, which is over the single crystal's directions and weights the slowest waves most.", "Cahill's model gives 0.42 W/(m K) at 300 K for the conductivity that its lattice would have as a glass, which is roughly the least that it could have.", "In revTPSS it is a metal, whose electrons carry and scatter heat, so Slack's estimate is left out."]}, "run_times": {"this_calculation": ["The learned potential PET-OMat, finite-difference Hessian to precondition DFT's relaxation, 4 runs (3 atoms): 1 s each on 4 vCPUs (AMD EPYC), summing to 4 s.", "VASP, revTPSS relaxation in a fixed cell for the elastic constants, 4 runs (3 atoms, 6,400 k-points, 1 step): 3.6 to 9.7 min each on 32 vCPUs, summing to 25 min.", "Together these used 14 vCPU-hours."]}}